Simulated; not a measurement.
{"formula": "SrZn2As2", "space_group": "P-3m1", "property": "Seebeck coefficient against doping and temperature", "of": {"carriers": "holes"}, "method": {"name": "Boltzmann equation at a constant relaxation time, on HSE06's bands with spin–orbit coupling, as our own script fitted them to its levels and r²SCAN's", "program": "The DFT code and BoltzTraP2 26.3.1", "known_error": "In our tests on 16 doped crystals with gaps under 1 eV in r²SCAN, it missed 66 measured coefficients by 20 μV/K in the median, and nine in ten by under 70."}, "notes": ["BoltzTraP2 interpolated the bands from 271 k-points that symmetry leaves distinct, and misses further points near the edges by about 2 meV.", "Each mass is that of one parabolic band with as many holes and the same conductivity or Seebeck coefficient.", "The values without an axis are for grains of all orientations side by side.", "While one sign of carrier conducts, the coefficient depends on how the relaxation time changes with energy, and not on its length. The second set of values has scattering in proportion to the density of states, which in doped crystals missed measurements by more, nearly always falling short, and sometimes had the wrong sign.", "Doping only moves the Fermi level in the static crystal's bands, which is crude at 10²¹ per cm³. Phonon drag and polarons are left out, and whether the crystal can be so doped or so heated isn't calculated."], "caution": "Some of these results are doubtful; see the notes after them.", "structure": {"cell": {"a": 4.214, "c": 7.271}, "sites": [["Sr", "1a", 0, 0, 0], ["Zn", "2d", "1/3", "2/3", 0.3713], ["As", "2d", "1/3", "2/3", 0.7278]], "relaxed_in": "r²SCAN", "starting_structure": "a calculated one from the Materials Project"}, "values": {"net_doping_per_cm3": [1e+18, 1e+19, 1e+20, 1e+21], "seebeck_coefficient_microvolt_per_K": {"300 K": [348, 184, 77, null], "600 K": [487, 298, 141, 55], "900 K": [552, 369, 193, 80]}, "seebeck_coefficient_with_scattering_by_density_of_states_microvolt_per_K": {"300 K": [249, 90, 35, null], "600 K": [376, 193, 71, 12], "900 K": [448, 263, 108, 20]}, "seebeck_coefficient_by_axis_microvolt_per_K": {"a": {"300 K": [339, 176, 75, null], "600 K": [479, 290, 137, 55], "900 K": [542, 362, 189, 81]}, "c": {"300 K": [388, 215, 83, null], "600 K": [514, 321, 152, 54], "900 K": [581, 386, 204, 77]}}, "conductivity_over_relaxation_time_1e18_per_ohm_m_s": {"300 K": [0.091, 0.81, 6.7, null], "600 K": [0.073, 0.71, 6.4, 47], "900 K": [0.066, 0.64, 6.0, 46]}, "conductivity_over_relaxation_time_by_axis_1e18_per_ohm_m_s": {"a": {"300 K": [0.11, 0.96, 7.4, null], "600 K": [0.084, 0.81, 7.0, 49], "900 K": [0.073, 0.71, 6.5, 48]}, "c": {"300 K": [0.049, 0.5, 5.3, null], "600 K": [0.051, 0.52, 5.2, 44], "900 K": [0.051, 0.51, 5.0, 42]}}, "undoped_seebeck_coefficient_microvolt_per_K": {"600 K": -359, "900 K": -266}, "undoped_seebeck_coefficient_with_scattering_by_density_of_states_microvolt_per_K": {"600 K": -120, "900 K": -114}, "undoped_seebeck_coefficient_by_axis_microvolt_per_K": {"a": {"600 K": -479, "900 K": -365}, "c": {"600 K": 905, "900 K": 587}}, "undoped_conductivity_over_relaxation_time_1e18_per_ohm_m_s": {"600 K": 0.0002, "900 K": 0.012}, "undoped_conductivity_over_relaxation_time_by_axis_1e18_per_ohm_m_s": {"a": {"600 K": 0.00027, "900 K": 0.016}, "c": {"600 K": 5.2e-05, "900 K": 0.0036}}, "undoped_carriers_of_each_sign_per_cm3": {"600 K": 920000000000000.0, "900 K": 6.2e+16}, "fermi_level_below_the_valence_band_top_eV": {"300 K": [-0.03, 0.04, 0.17, null], "600 K": [-0.14, -0.02, 0.15, 0.49], "900 K": [-0.28, -0.1, 0.11, 0.48]}, "conductivity_mass_in_electron_masses": {"300 K": [0.31, 0.35, 0.42, null], "600 K": [0.38, 0.39, 0.44, 0.59], "900 K": [0.43, 0.44, 0.47, 0.61]}, "seebeck_mass_in_electron_masses": {"300 K": [0.32, 0.39, 0.58, null], "600 K": [0.48, 0.5, 0.6, 0.93], "900 K": [0.58, 0.59, 0.65, 0.92]}, "highest_power_factor_over_relaxation_time_1e10_W_per_m_K2_s": {"300 K": 4.1, "600 K": 14, "900 K": 29}, "doping_at_that_power_factor_per_cm3": {"300 K": 7e+19, "600 K": 9e+20, "900 K": 9e+20}, "seebeck_coefficient_at_that_power_factor_microvolt_per_K": {"300 K": 91, "600 K": 58, "900 K": 84}, "with_a_coefficient_of_at_least_100_microvolt_per_K": {"highest_power_factor_over_relaxation_time_1e10_W_per_m_K2_s": {"300 K": 4.1, "600 K": 13, "900 K": 29}, "doping_at_that_power_factor_per_cm3": {"300 K": 6e+19, "600 K": 2e+20, "900 K": 6e+20}, "seebeck_coefficient_at_that_power_factor_microvolt_per_K": {"300 K": 101, "600 K": 100, "900 K": 101}}, "gap_of_these_bands_eV": 1.05}, "ground_state": {"method": "r²SCAN", "program": "dft", "energy_above_hull_meV_per_atom": 0, "magnetic_order": "none"}, "notes_on_the_results": {"notes": ["The bands are r²SCAN's, corrected by a fit to HSE06's own levels at 45 k-points. Near the edges the fit misses a point that is left out of it by about 2 meV, on average.", "The bands have a gap of 1.05 eV, against a gap of 0.63 eV in r²SCAN with spin–orbit coupling.", "Within 0.3 eV of their top, the valence bands have maxima at Γ (one valley) and at Γ (one valley, 0.08 eV lower).", "The undoped crystal's own electrons and holes change the coefficient by 10 μV/K or more up to 10¹⁸ per cm³ at 900 K, and the second set's often at heavier doping and lower temperature too. Those values hang on the gap, and on giving electrons and holes the same relaxation time.", "The undoped values hang on the gap, and the coefficient above all on the assumption that electrons and holes have the same relaxation time. At 600 and 900 K they hold only for a perfect crystal, since a real one's defects can outnumber so few carriers. At 300 K the gap is too wide for the sums to give them.", "A null Seebeck coefficient at one doping is where the Fermi level would lie over 0.5 eV beyond the gap, which wasn't calculated.", "The highest power factor is sought among the dopings of 10¹⁷ to 10²¹ per cm³ that give the coefficient the carriers' own sign, and leave the Fermi level within 0.5 eV of the gap. At 300, 600 and 900 K its coefficient is under 100 μV/K in size, so the carriers' own conduction of heat would leave a poor thermoelectric.", "The remaining notes are on the crystal's structure and ground state.", "Learned potentials relaxed some other structures of this formula and put them higher, and DFT didn't calculate them, so one may still be lower.", "At its size, the gap in r²SCAN is typically 20 to 40% too narrow, by our tests, and can be under half the real one."]}, "run_times": {"this_property": ["r²SCAN+SOC single point with band energies, 4 runs (5 atoms, 196 k-points): from 8 s (bands at 44 k-points) to 18 s (bands at 60 k-points) on 16 vCPUs, summing to 49 s.", "r²SCAN+SOC single point with band energies, 3 runs (5 atoms, 196 k-points): from 15 s (bands at 12 k-points) to 21 s (bands at 31 k-points) on 4 vCPUs (AMD EPYC), summing to 51 s.", "Gaussian-process model of a hybrid's correction to the bands, 3 runs: 1 to 2 s each on 4 vCPUs (Intel Xeon), summing to 5 s.", "HSE06+SOC single point with band energies, 2 runs (5 atoms, 75 k-points, light settings): 57 s (bands at 15 k-points) and 59 s (bands at 18 k-points) on 16 vCPUs (AMD EPYC).", "BoltzTraP2, band interpolation and Boltzmann transport (5 atoms, 6 bands, 271 irreducible k-points): 20 s on 4 vCPUs (Intel Xeon).", "BoltzTraP2, band interpolation and search for valleys (5 atoms, 6 bands, 271 irreducible k-points): 17 s on 4 vCPUs (Intel Xeon).", "Together these used 50 vCPU-minutes."]}}